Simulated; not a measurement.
{"reaction": "Cd(NEtMe)2 → CdH(NEtMe) + MeN=CHMe", "what": "β-Hydride elimination from NEtMe in bis(ethylmethylamido)cadmium, in the gas", "ligands": {"NEtMe": "ethylmethylamido"}, "about": "Each species is calculated as one uncharged molecule in vacuum, in its lowest form found, whatever its form in a real solid, liquid or vapour. Molecules are chosen to fill series, and some have never been made.", "series": ["β-Hydride elimination from NEtMe in M(NEtMe)2, in the gas", "β-Hydride elimination from X in CdX2, in the gas"], "method": {"program": "Our DFT code, in Gaussian basis sets, with all electrons and scalar relativity (X2C).", "structures": "Shapes, conformers and spins were searched with the learned potential OrbMol-v2. The lowest few of each spin were then relaxed in PBE0-D3(BJ), which also gave the harmonic vibrations. That used x2c-TZVPPall on C and H, and the energies' basis on other atoms.", "energies": "Single points on those structures, each with a search for lower electronic states, in x2c-TZVPPall (quadruple zeta from K on) with added diffuse functions, and with no counterpoise correction. Open shells are unrestricted, and so is a singlet where that lowers it. Each species has the spin that is lowest in ωB97M-V, which is the main method. ωB97M(2) is a double hybrid.", "CCSD(T)": "On restricted Hartree–Fock orbitals, in x2c-TZVPPall, plus MP2's change on going to x2c-QZVPPall with added diffuse functions. Hf to Hg instead have cc-pwCVTZ-PP and cc-pwCVQZ-PP, with core potentials. The valence is correlated, with any shells just under it, and the rest is frozen. It isn't extrapolated to a complete basis.", "ωB97M-V in PySCF": "A repeat in a second code, PySCF, on the same structures, in def2-TZVPPD, which has core potentials beyond Kr and otherwise no relativity.", "thermal_terms": "An ideal gas at 1 bar, of rigid rotors with PBE0-D3(BJ)'s unscaled harmonic vibrations. The entropy of modes under about 100 cm⁻¹ is damped by Grimme's formula. Only one conformer counts, so entropies and free energies of floppy molecules are rough. All the methods share these terms, and the spin–orbit shift.", "charges_and_bond_orders": "Intrinsic charges and spin populations come from our DFT code's own form of intrinsic atomic orbitals, and bond orders are Wiberg–Mayer indices in similar orbitals.", "spin_orbit_coupling": "Its shift is that of self-consistent two-component PBE0, in a triple-zeta basis with spin–orbit core potentials on heavy atoms. A light degenerate radical has its first-order lowering instead, and a free F, Cl or Br atom has its hydride's shift plus that lowering (an atom's from our DFT code's built-in PBE atom)."}, "check_against_measurements": "This kind of step is unchecked, as the check had no such case. On 16 measured enthalpies of reductive elimination (of H2, CH4, SiH4 or a halogen, mostly from groups 13 and 14), ωB97M-V is off by a mean of 11 kJ/mol (3.7%), and passes the marks that were set beforehand.", "check_of_the_search": "Of 139 random reactions that were searched again, with 2.5 times the effort and other random starts, 0 of 263 species and 2 of 32 saddles came out over 4 kJ/mol lower. The largest fall in a barrier was 41 kJ/mol (13%). The reaction enthalpies moved by a mean of 0.1 kJ/mol (0.04%). That leaves out 1 whose repeat hadn't ended.", "products_less_reactants": {"enthalpy_at_298_K_kJ_per_mol": {"ωB97M-V": 45.0, "PBE0-D3(BJ)": 54.4, "r²SCAN-D4": 49.0, "ωB97M(2)": 50.7, "CCSD(T)": 51.3, "ωB97M-V in PySCF": 44.7}, "agreement": "The 6 values agree on its sign. They span 10 kJ/mol, or 22% of ωB97M-V's.", "its_parts_kJ_per_mol": {"ωB97M-V electronic energy": 62.6, "spin–orbit shift": 0.0, "PBE0-D3(BJ) zero-point energy": -17.8, "heating to 298 K": 0.2}, "PBE0-D3(BJ)_entropy_at_298_K_J_per_mol_K": 169, "ωB97M-V_Gibbs_energy_at_1_bar_kJ_per_mol": {"298 K": -5, "500 K": -43, "700 K": -80}, "D3(BJ)_dispersion's_part_of_PBE0's_value_kJ_per_mol": 12.7}, "barrier": {"path": "One step, in the reactant's spin, in which a hydrogen moves from the ligand's β carbon to the centre, through a four-membered ring. No other mechanism was searched, and one may be faster.", "search": "It's the lowest found in 32 tries with the learned potential OrbMol-v2, refined in PBE0-D3(BJ). Only the potential's own saddle, which lies close by, was followed downhill to both sides.", "check_against_measurements": "This reaction counts as unchecked, as the check had too few cases like it. A check on 9 measured activation energies (of β-hydride elimination from alkyls of B, Al and Ga, and of the decay of SiH4, Si2H6 and GeH4) missed its marks, as only 5 gave a saddle in PBE0. With ωB97M-V added for such saddles, 9 of the same cases give one, and ωB97M-V is off by a mean of 10 kJ/mol (6.3%), and most on Si2H6, whose saddle lies under its products. Its changes between like molecules are 83% off, and too few are clear for a verdict.", "from_the_separate_reactants_to_the_saddle_without_tunnelling": {"enthalpy_at_298_K_kJ_per_mol": {"ωB97M-V": 166.2, "PBE0-D3(BJ)": 165.5, "r²SCAN-D4": 154.9, "ωB97M(2)": 169.5, "CCSD(T)": 168.9, "ωB97M-V in PySCF": 167.9}, "agreement": "The 6 values agree on its sign. They span 15 kJ/mol, or 9% of ωB97M-V's.", "its_parts_kJ_per_mol": {"ωB97M-V electronic energy": 183.5, "spin–orbit shift": 0.1, "PBE0-D3(BJ) zero-point energy": -16.4, "heating to 298 K": -1.0}, "PBE0-D3(BJ)_entropy_at_298_K_J_per_mol_K": -11, "ωB97M-V_Gibbs_energy_at_1_bar_kJ_per_mol": {"298 K": 169, "500 K": 171, "700 K": 171}, "D3(BJ)_dispersion's_part_of_PBE0's_value_kJ_per_mol": -2.2}, "saddle_in_PBE0-D3(BJ)": {"imaginary_wavenumber_cm⁻¹": 835, "breaking": [{"bond": "C–H", "length_Å": 1.528, "order": 0.48}, {"bond": "Cd–N", "length_Å": 2.281, "order": 0.17}], "forming": [{"bond": "Cd–H", "length_Å": 1.876, "order": 0.17}], "moving_hydrogen's_intrinsic_charge_e": -0.31, "centre's_intrinsic_charge_e": 1.36, "atoms_Å": "Cd 0.000 0.000 0.000; C 2.594 1.334 1.305; C 1.327 1.889 1.916; N 0.190 1.022 1.734; C -0.985 1.525 2.398; H 2.510 1.242 0.217; H 2.815 0.345 1.712; H 3.445 1.986 1.512; H 1.145 2.905 1.523; H 1.483 2.018 3.000; H -0.792 1.636 3.476; H -1.316 2.513 2.034; H -1.824 0.835 2.289; C -0.528 -0.365 -3.128; C 0.116 -1.255 -2.101; N 1.324 -0.888 -1.631; C 2.072 -1.969 -1.032; H -0.036 -0.547 -4.086; H -1.594 -0.570 -3.230; H -0.383 0.689 -2.883; H -0.981 -1.216 -1.038; H -0.069 -2.324 -2.278; H 3.058 -1.613 -0.730; H 1.591 -2.393 -0.128; H 2.215 -2.808 -1.727"}}, "rates": {"method": "Transition-state theory for this one path, with no tunnelling or recrossing. It's capped where the step or its reverse would outrun the collisions of hard spheres 5 Å across. It's the forward rate alone, in the high-pressure limit, so a small molecule at a reactor's pressure can be far slower, and a surface far faster. The rates aren't checked against measurements, and an error of 10 kJ/mol changes one 8-fold at 300 °C. The methods share their entropies, whose error can be tenfold too, and isn't in the spread.", "200 °C": {"log10_of_the_rate_per_s": {"ωB97M-V": -5.8, "PBE0-D3(BJ)": -5.7, "r²SCAN-D4": -4.6, "ωB97M(2)": -6.2, "CCSD(T)": -6.1}, "spread_across_methods_in_powers_of_ten": 1.6, "in_ωB97M-V": {"set_by": "the saddle", "ΔH_kJ_per_mol": 166, "log10_of_the_prefactor_of_exp(−ΔH/RT)_per_s": 12.5}}, "300 °C": {"log10_of_the_rate_per_s": {"ωB97M-V": -2.5, "PBE0-D3(BJ)": -2.4, "r²SCAN-D4": -1.5, "ωB97M(2)": -2.8, "CCSD(T)": -2.7}, "spread_across_methods_in_powers_of_ten": 1.3, "in_ωB97M-V": {"set_by": "the saddle", "ΔH_kJ_per_mol": 166, "log10_of_the_prefactor_of_exp(−ΔH/RT)_per_s": 12.7}}, "400 °C": {"log10_of_the_rate_per_s": {"ωB97M-V": -0.1, "PBE0-D3(BJ)": -0.1, "r²SCAN-D4": 0.7, "ωB97M(2)": -0.4, "CCSD(T)": -0.3}, "spread_across_methods_in_powers_of_ten": 1.1, "in_ωB97M-V": {"set_by": "the saddle", "ΔH_kJ_per_mol": 166, "log10_of_the_prefactor_of_exp(−ΔH/RT)_per_s": 12.8}}}, "species": [{"species": "Cd(NEtMe)2", "name": "bis(ethylmethylamido)cadmium", "formula": "C6H16CdN2", "spin": "singlet", "starts_relaxed": {"by the learned potential": 40, "by DFT, until clearly higher": 3}, "in_PBE0-D3(BJ)": {"bonds_to_the_centre": [{"ligand": "NEtMe", "count": 2, "distances_Å": {"Cd–N": 1.999}, "bond_order": 0.52, "relaxed_force_constant_N_per_m": 238, "ligand's_intrinsic_charge_e": -0.64}], "angles_degrees": {"N–Cd–N": [174]}, "centre's_charge_e": {"intrinsic": 1.28, "Bader": 1.0}, "dipole_moment_D": 0.43, "highest_filled_level_eV": -5.48, "orbital_gap_eV": 4.96, "zero_point_energy_kJ_per_mol": 572.8, "entropy_at_298_K_J_per_mol_K": 492, "strongest_harmonic_infrared_bands_[cm⁻¹,km/mol]": [[2915, 251], [2935, 298], [2950, 227], [2978, 133], [3091, 125]], "atoms_Å": "Cd 0.000 0.000 0.000; C 2.002 2.290 0.794; C 0.730 2.445 1.598; N -0.123 1.291 1.521; C -1.325 1.445 2.294; H 1.786 2.189 -0.276; H 2.561 1.407 1.117; H 2.651 3.160 0.910; H 0.205 3.359 1.266; H 0.998 2.627 2.652; H -1.092 1.623 3.355; H -1.951 2.291 1.962; H -1.943 0.546 2.249; C -0.777 0.163 -3.061; C -0.370 -1.252 -2.716; N 0.299 -1.348 -1.447; C 0.700 -2.696 -1.143; H 0.090 0.829 -3.054; H -1.232 0.213 -4.052; H -1.514 0.550 -2.348; H -1.262 -1.903 -2.758; H 0.304 -1.627 -3.504; H 1.239 -2.744 -0.194; H -0.146 -3.401 -1.079; H 1.378 -3.086 -1.918"}}, {"species": "CdH(NEtMe)", "name": "(ethylmethylamido)hydridocadmium", "formula": "C3H9CdN", "spin": "singlet", "starts_relaxed": {"by the learned potential": 32, "by DFT, until clearly higher": 1}, "in_PBE0-D3(BJ)": {"bonds_to_the_centre": [{"ligand": "H", "count": 1, "distances_Å": {"Cd–H": 1.648}, "bond_order": 0.64, "relaxed_force_constant_N_per_m": 210, "ligand's_intrinsic_charge_e": -0.44}, {"ligand": "NEtMe", "count": 1, "distances_Å": {"Cd–N": 2.004}, "bond_order": 0.44, "relaxed_force_constant_N_per_m": 284, "ligand's_intrinsic_charge_e": -0.69}], "angles_degrees": {"H–Cd–N": [178]}, "centre's_charge_e": {"intrinsic": 1.13, "Bader": 0.8}, "dipole_moment_D": 0.24, "highest_filled_level_eV": -5.47, "orbital_gap_eV": 4.9, "zero_point_energy_kJ_per_mol": 302.2, "entropy_at_298_K_J_per_mol_K": 367, "strongest_harmonic_infrared_bands_[cm⁻¹,km/mol]": [[1215, 61], [1271, 66], [1892, 142], [2928, 175], [2942, 207]], "atoms_Å": "Cd 0.000 0.000 0.000; H 1.584 -0.411 0.196; C -2.012 1.334 2.005; C -2.752 1.084 0.710; N -1.924 0.479 -0.292; C -2.624 0.243 -1.523; H -1.639 0.396 2.431; H -2.661 1.795 2.752; H -1.163 2.006 1.848; H -3.632 0.451 0.920; H -3.162 2.043 0.345; H -3.015 1.175 -1.964; H -1.973 -0.217 -2.270; H -3.488 -0.429 -1.389"}}, {"species": "MeN=CHMe", "name": "N-methylethanimine", "formula": "C3H7N", "smiles": "CC=NC", "spin": "singlet"}], "run_times": ["search over shapes, conformers and spins, with the learned potential OrbMol-v2, 3 runs (11 to 25 atoms): 27 to 124 s each on 4 vCPUs (AMD EPYC).", "PBE0-D3(BJ) relaxations and vibrations, in our DFT code (25 atoms): 644 s on 8 vCPUs (AMD EPYC).", "single points in four functionals, with PBE0's charges and bond orders, in our DFT code, 2 runs (25 atoms): 237 to 261 s each on 8 vCPUs (AMD EPYC).", "PBE0-D3(BJ) relaxations and vibrations, in our DFT code, 2 runs (11 to 14 atoms): 15 to 226 s each on 4 vCPUs (AMD EPYC).", "single points in four functionals, with PBE0's charges and bond orders, in our DFT code, 2 runs (11 to 14 atoms): 34 to 133 s each on 4 vCPUs (AMD EPYC).", "PBE0 single points without and with spin–orbit coupling, in our DFT code, 2 runs (25 atoms): 26 to 28 s each on 8 vCPUs (AMD EPYC).", "CCSD(T) in a triple-zeta basis, and MP2 in a quadruple-zeta one, in our DFT code, 2 runs (25 atoms): 33 s each on one H200.", "PBE0 single points without and with spin–orbit coupling, in our DFT code, 2 runs (11 to 14 atoms): 4 to 10 s each on 4 vCPUs (AMD EPYC).", "CCSD(T) in a triple-zeta basis, and MP2 in a quadruple-zeta one, in our DFT code (14 atoms): 90 s on 16 vCPUs (AMD EPYC).", "CCSD(T) in a triple-zeta basis, and MP2 in a quadruple-zeta one, in our DFT code (11 atoms): 12 s on 8 vCPUs (AMD EPYC).", "search for the saddle point, with the learned potential OrbMol-v2 (25 atoms): 633 s on 4 vCPUs (AMD EPYC).", "PBE0-D3(BJ) saddle search and vibrations, in our DFT code (25 atoms): 196 s on 8 vCPUs (AMD EPYC)."]}